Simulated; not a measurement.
{"material": "HfO2 with Sr on 6.25% of the cation sites and Mo on 6.25% of the cation sites, stress-free", "wanted": "its permittivity, stiffness and piezoelectric constants", "series": ["Fluorite oxides with 2 Sr on cation sites and 2 Mo on cation sites, in a cell of 32 formula units, stress-free: the host changes", "HfO2 with 2 X on cation sites and 2 Mo on cation sites, in a cell of 32 formula units, stress-free: the element X changes", "HfO2 with n Sr on cation sites and n Mo on cation sites, in a cell of 32 formula units, stress-free: the number n changes"], "method": "Plane-wave PAW DFT in our DFT code, at 0 K, in a neutral periodic cell of 32 formula units, Hf28Sr2Mo2O64, with a smooth cutoff centred at 570 eV (510 in HSE06). Structures were searched with the learned potential PET-MAD, and relaxed on the forces of r²SCAN+rVV10. The cations are in one fixed quasi-random arrangement. The search for the tetragonal phase leans against forms in which Hf and Zr lose their eighth bond, so such a form can lie lower. The cell's edges are relaxed and its angles held, but for the monoclinic one. Values in r²SCAN, PBEsol, LDA and HSE06 are each relaxed again in that functional, on its own lattice. Gaps are between the last filled and the first empty level on four k-points that include Γ, after a search for lower electronic states. Optical permittivities and Born charges are by perturbation theory, on k-points that our DFT code refines. The ions' harmonic response, the stiffness and the Berry phases are by finite differences on the k-point (¼, ¼, ¼), and in HSE06 on those four points.", "definitions": "Permittivities are relative and at fixed strain, stiffnesses are at fixed field, and piezoelectric constants are the proper ones. All are those of one domain, with no part from moving walls, hopping defects or a change of phase. Axes 1, 2 and 3 are x, y and z, which lie along or near each cell's a, b and c. In the polar phase a is the long axis, and c points along the polarisation as counted from the fluorite structure. The tetragonal phase has a cell like the fluorite's, and its fourfold axis is that of its largest shift, which is usually a. d33f is along c, with the plane across it clamped. A mean is a third of the trace. The effective polar frequency is that at which one vibration with all the Born charges' strength would give the ions' part of the permittivity. The shifts are means along axis 3, for a field or a strain along it, and linearity is tested only there. Coordinations are Hoppe's effective ones.", "known_errors": ["Mean errors of r²SCAN+rVV10 against measurements at room temperature, with marks that were set beforehand: monoclinic and polar fluorites' static permittivity, 17% on 4 values (mark 25%); bulk yttria-stabilised zirconia's static permittivity, 21% on 4 values (mark 20%) and 44% on 1 change with doping, which misses; doped tetragonal and cubic films' static permittivity, 41% on 6 values (mark 25%), which misses; yttria-stabilised zirconia's optical permittivity, 9% on 1 value (mark 10%).", "For HfO2 and its alloys alone, the sizes were off by these amounts: static permittivity −31 to +145% (8 values).", "For ZrO2 and its alloys alone, the sizes were off by these amounts: static permittivity −11 to +27% (6 values); optical permittivity +9% (1 value).", "Laboratories differ by up to about half on these permittivities. Stiffnesses, piezoelectric constants, strained films and uncompensated vacancies weren't checked against measurements.", "Against denser k-meshes, in one or two doped cells, the semilocal permittivities, stiffnesses and e33 moved by 0.2% at most, and the shears' e by under 2%, but the one k-point splits tetragonal HfO2's two equal principal values by up to 6%.", "In 16 polar cells VASP, along our DFT code's patterns of shifts, differed on average by 2.9% in the ions' part of ε33, 3.7% in e33 and 0.6% in C33.", "In 3 doped hafnias, the standard deviation between two or three quasi-random arrangements was 0 to 2% in the monoclinic phase's mean static permittivity, 1 to 5% in the polar one's, 18 to 39% in the tetragonal one's and 7 to 43% in e33.", "In 5 doped zirconias, the standard deviation between two or three quasi-random arrangements was 0 to 1% in the monoclinic phase's mean static permittivity, 1 to 10% in the polar one's, 2 to 7% in the tetragonal one's and 3 to 32% in e33."], "doubts": ["Some of these results are doubtful; see the notes after them."], "phases": {"polar orthorhombic (Pca2₁)": {"mean_static_permittivity": {"r²SCAN+rVV10": 24.8, "r²SCAN": 26.2, "PBEsol": 26.3, "LDA": 24.3, "HSE06": 26.5}, "static_permittivity_11_22_33": {"r²SCAN+rVV10": [20.9, 27.0, 26.3], "r²SCAN": [21.2, 28.9, 28.6], "PBEsol": [22.4, 29.3, 27.2], "LDA": [21.3, 27.0, 24.6], "HSE06": [20.3, 28.1, 31.2]}, "mean_optical_permittivity": {"r²SCAN+rVV10": 4.94, "r²SCAN": 4.89, "PBEsol": 5.39, "LDA": 5.44, "HSE06": 4.49}, "e33_C_per_m2": {"r²SCAN+rVV10": -1.82, "r²SCAN": -1.9, "PBEsol": -1.69, "LDA": -1.71, "HSE06": -2.26}, "e31_C_per_m2": {"r²SCAN+rVV10": -2.51, "r²SCAN": -3.28, "PBEsol": -2.37, "LDA": -1.74, "HSE06": -3.78}, "e32_C_per_m2": {"r²SCAN+rVV10": -1.8, "r²SCAN": -2.04, "PBEsol": -1.69, "LDA": -1.49, "HSE06": -2.31}, "e15_C_per_m2": {"r²SCAN+rVV10": -0.3, "r²SCAN": -0.42, "PBEsol": -0.29, "LDA": -0.17, "HSE06": -0.58}, "e24_C_per_m2": {"r²SCAN+rVV10": 0.72, "r²SCAN": 0.65, "PBEsol": 0.73, "LDA": 0.79, "HSE06": 0.46}, "d33_pm_per_V": {"r²SCAN+rVV10": -2.9, "r²SCAN": -2.5, "PBEsol": -2.6, "LDA": -3.2, "HSE06": -4.1}, "d31_pm_per_V": {"r²SCAN+rVV10": -6.2, "r²SCAN": -11.2, "PBEsol": -6.0, "LDA": -3.0, "HSE06": -19.1}, "d32_pm_per_V": {"r²SCAN+rVV10": -1.8, "r²SCAN": -1.8, "PBEsol": -1.8, "LDA": -1.6, "HSE06": -2.3}, "d15_pm_per_V": {"r²SCAN+rVV10": -3.6, "r²SCAN": -5.9, "PBEsol": -3.7, "LDA": -1.9, "HSE06": -12.1}, "d24_pm_per_V": {"r²SCAN+rVV10": 8.5, "r²SCAN": 7.9, "PBEsol": 9.3, "LDA": 9.4, "HSE06": 6.8}, "d33f_pm_per_V": {"r²SCAN+rVV10": -5.11, "r²SCAN": -5.36, "PBEsol": -4.92, "LDA": -4.81, "HSE06": -6.61}, "C11_C22_C33_GPa": {"r²SCAN+rVV10": [323, 372, 364], "r²SCAN": [266, 360, 363], "PBEsol": [312, 356, 351], "LDA": [369, 383, 365], "HSE06": [202, 339, 352]}, "C23_C13_C12_GPa": {"r²SCAN+rVV10": [122, 97, 123], "r²SCAN": [115, 76, 97], "PBEsol": [120, 98, 122], "LDA": [134, 122, 151], "HSE06": [101, 44, 66]}, "C44_C55_C66_GPa": {"r²SCAN+rVV10": [86, 80, 118], "r²SCAN": [83, 69, 109], "PBEsol": [80, 75, 111], "LDA": [86, 86, 124], "HSE06": [77, 51, 93]}, "Hill_bulk_and_shear_moduli_GPa": {"r²SCAN+rVV10": [193, 103], "r²SCAN": [170, 96], "PBEsol": [188, 96], "LDA": [214, 105], "HSE06": [134, 83]}, "gap_eV": {"r²SCAN+rVV10": 2.14, "r²SCAN": 2.19, "PBEsol": 1.88, "LDA": 1.86, "HSE06": 3.47}, "lattice_constants_A": {"r²SCAN+rVV10": [5.253, 5.051, 5.077], "r²SCAN": [5.276, 5.065, 5.094], "PBEsol": [5.248, 5.05, 5.075], "LDA": [5.195, 5.008, 5.03], "HSE06": [5.304, 5.069, 5.098]}, "what_explains_them_in_r²SCAN+rVV10": {"volume_per_cation_site_A3": 33.68, "density_g_per_cm3": 9.845, "by_element": {"Sr": {"coordination": 6.8, "bond_A": 2.385, "bader_charge_e": 1.59, "mean_born_charge_e": 2.64, "shift_against_O_pm_per_MV_per_cm": 0.96, "shift_against_O_pm_per_percent_of_strain": -2.28}, "Hf": {"coordination": 6.6, "bond_A": 2.128, "bader_charge_e": 2.73, "mean_born_charge_e": 5.26, "shift_against_O_pm_per_MV_per_cm": 0.88, "shift_against_O_pm_per_percent_of_strain": -1.19}, "Mo": {"coordination": 5.9, "bond_A": 1.954, "bader_charge_e": 2.84, "mean_born_charge_e": 6.3, "shift_against_O_pm_per_MV_per_cm": 0.98, "shift_against_O_pm_per_percent_of_strain": -1.55}, "O": {"coordination": 3.2, "bond_A": 2.113, "bader_charge_e": -1.33, "mean_born_charge_e": -2.58}}, "largest_shear_stress_that_the_held_shape_leaves_GPa": 0.8, "anions'_mean_polar_shift_A": 0.274, "effective_polar_frequency_per_cm": 283, "ions'_part_of_the_permittivity_33": {"linear": 21.5, "between fields of ±1 MV/cm": 21.5}, "with_the_ions_clamped": {"e33_C_per_m2": 0.61, "C33_GPa": 443}, "ions'_part_of_e33_C_per_m2": {"linear": -2.43, "between strains of ±0.5%": -2.44}}}, "tetragonal (P4₂/nmc)": {"mean_static_permittivity": {"r²SCAN+rVV10": 30.3, "r²SCAN": 31.7, "PBEsol": 33.6, "LDA": 30.9, "HSE06": 30.8}, "static_permittivity's_principal_values": {"r²SCAN+rVV10": [23.2, 30.6, 37.1], "r²SCAN": [23.6, 32.1, 39.3], "PBEsol": [26.1, 33.0, 41.8], "LDA": [25.1, 30.3, 37.3], "HSE06": [23.7, 31.0, 37.7]}, "mean_optical_permittivity": {"r²SCAN+rVV10": 4.82, "r²SCAN": 4.79, "PBEsol": 5.26, "LDA": 5.31, "HSE06": 4.46}, "Hill_bulk_and_shear_moduli_GPa": {"r²SCAN+rVV10": [211, 62]}, "gap_eV": {"r²SCAN+rVV10": 2.41, "r²SCAN": 2.45, "PBEsol": 2.14, "LDA": 2.09, "HSE06": 3.72}, "lattice_constants_A": {"r²SCAN+rVV10": [5.175, 5.123, 5.092], "r²SCAN": [5.195, 5.136, 5.104], "PBEsol": [5.167, 5.121, 5.092], "LDA": [5.113, 5.076, 5.049], "HSE06": [5.191, 5.138, 5.106]}, "share_of_Hf_and_Zr_with_eight_bonds_of_those_that_vacancies_allow": {"r²SCAN+rVV10": 0.5, "r²SCAN": 0.5, "PBEsol": 0.5, "LDA": 0.5, "HSE06": 0.46}, "what_explains_them_in_r²SCAN+rVV10": {"volume_per_cation_site_A3": 33.75, "density_g_per_cm3": 9.822, "by_element": {"Sr": {"coordination": 7.8, "bond_A": 2.44, "bader_charge_e": 1.6, "mean_born_charge_e": 2.61, "shift_against_O_pm_per_MV_per_cm": 1.13}, "Hf": {"coordination": 6.6, "bond_A": 2.136, "bader_charge_e": 2.74, "mean_born_charge_e": 5.28, "shift_against_O_pm_per_MV_per_cm": 1.24}, "Mo": {"coordination": 4.2, "bond_A": 1.814, "bader_charge_e": 2.82, "mean_born_charge_e": 5.86, "shift_against_O_pm_per_MV_per_cm": 0.4}, "O": {"coordination": 3.1, "bond_A": 2.103, "bader_charge_e": -1.33, "mean_born_charge_e": -2.57}}, "largest_shear_stress_that_the_held_shape_leaves_GPa": 0.9, "anions'_mean_tetragonal_shift_along_a_b_c_A": [0.25, 0.13, 0.05], "effective_polar_frequency_per_cm": 247, "ions'_part_of_the_permittivity_33": {"linear": 28.7, "between fields of ±1 MV/cm": 28.8}}}, "monoclinic (P2₁/c)": {"mean_static_permittivity": {"r²SCAN+rVV10": 19.9, "r²SCAN": 20.8, "PBEsol": 21.0, "LDA": 19.7, "HSE06": 20.9}, "static_permittivity's_principal_values": {"r²SCAN+rVV10": [16.0, 21.2, 22.4], "r²SCAN": [16.6, 21.9, 24.0], "PBEsol": [17.0, 22.2, 23.9], "LDA": [15.9, 20.8, 22.4], "HSE06": [16.2, 22.0, 24.4]}, "mean_optical_permittivity": {"r²SCAN+rVV10": 4.82, "r²SCAN": 4.76, "PBEsol": 5.23, "LDA": 5.29, "HSE06": 4.33}, "Hill_bulk_and_shear_moduli_GPa": {"r²SCAN+rVV10": [155, 88]}, "gap_eV": {"r²SCAN+rVV10": 2.01, "r²SCAN": 2.01, "PBEsol": 1.74, "LDA": 1.75, "HSE06": 3.54}, "lattice_constants_A": {"r²SCAN+rVV10": [5.266, 5.114, 5.215], "r²SCAN": [5.327, 5.142, 5.203], "PBEsol": [5.285, 5.123, 5.203], "LDA": [5.218, 5.073, 5.17], "HSE06": [5.396, 5.162, 5.157]}, "what_explains_them_in_r²SCAN+rVV10": {"angles_deg": [90.0, 90.0, 98.9], "volume_per_cation_site_A3": 34.68, "density_g_per_cm3": 9.559, "by_element": {"Sr": {"coordination": 6.7, "bond_A": 2.365, "bader_charge_e": 1.58, "mean_born_charge_e": 2.64, "shift_against_O_pm_per_MV_per_cm": 0.45}, "Hf": {"coordination": 6.6, "bond_A": 2.125, "bader_charge_e": 2.72, "mean_born_charge_e": 5.2, "shift_against_O_pm_per_MV_per_cm": 0.58}, "Mo": {"coordination": 5.9, "bond_A": 1.956, "bader_charge_e": 2.85, "mean_born_charge_e": 6.46, "shift_against_O_pm_per_MV_per_cm": 0.73}, "O": {"coordination": 3.2, "bond_A": 2.114, "bader_charge_e": -1.33, "mean_born_charge_e": -2.56}}, "largest_shear_stress_that_the_held_shape_leaves_GPa": 1.5, "effective_polar_frequency_per_cm": 323, "ions'_part_of_the_permittivity_33": {"linear": 16.2, "between fields of ±1 MV/cm": 16.2}}}}, "changes": {"from": "HfO2, stress-free", "the polar phase's mean static permittivity": {"r²SCAN+rVV10": 3.9, "r²SCAN": 4.6, "PBEsol": 4.0, "LDA": 3.2, "HSE06": 5.7, "methods_agree_on_the_sign": "yes"}, "the polar phase's e33, in C/m²": {"r²SCAN+rVV10": -0.42, "r²SCAN": -0.63, "PBEsol": -0.35, "LDA": -0.24, "HSE06": -0.96, "methods_agree_on_the_sign": "yes"}, "the polar phase's d33 with its plane clamped, in pm/V": {"r²SCAN+rVV10": -1.69, "r²SCAN": -2.26, "PBEsol": -1.5, "LDA": -1.17, "HSE06": -3.5, "methods_agree_on_the_sign": "yes"}, "the tetragonal phase's mean static permittivity": {"r²SCAN+rVV10": -49.3, "r²SCAN": -90.4, "PBEsol": -51.8, "LDA": -25.3, "HSE06": -50.5, "methods_agree_on_the_sign": "yes"}, "the monoclinic phase's mean static permittivity": {"r²SCAN+rVV10": 2.6, "r²SCAN": 3.2, "PBEsol": 2.8, "LDA": 2.2, "HSE06": 3.9, "methods_agree_on_the_sign": "yes"}}, "r²SCAN+rVV10_structure_of_the_polar_phase": {"cell_A": [[10.505, 0.0, 0.0], [0.0, 10.103, 0.0], [0.0, 0.0, 10.154]], "fractional_positions": {"Sr": "0.9901 0.9953 0.9968; 0.4907 0.4993 0.5013", "Hf": "0.9825 0.9906 0.5001; 0.0151 0.7555 0.7471; 0.0140 0.7591 0.2508; 0.9883 0.4918 0.9990; 0.9847 0.4907 0.4998; 0.0182 0.2562 0.7434; 0.0198 0.2598 0.2519; 0.7651 0.9887 0.7531; 0.7669 0.9909 0.2507; 0.7379 0.7620 0.0076; 0.7322 0.7641 0.5032; 0.7683 0.4943 0.2444; 0.7293 0.2572 0.0032; 0.7377 0.2517 0.4962; 0.4828 0.9904 0.9992; 0.4857 0.9934 0.5055; 0.5087 0.7619 0.7492; 0.5164 0.7615 0.2481; 0.4843 0.4939 0.0008; 0.5122 0.2565 0.7511; 0.2629 0.9880 0.7502; 0.2610 0.9893 0.2457; 0.2325 0.7534 0.9965; 0.2307 0.7597 0.4976; 0.2659 0.4881 0.7503; 0.2671 0.4942 0.2498; 0.2321 0.2572 0.0012; 0.2359 0.2579 0.5017", "Mo": "0.7675 0.4878 0.7511; 0.5132 0.2596 0.2530", "O": "0.8595 0.8374 0.8652; 0.8793 0.8550 0.6239; 0.8680 0.8582 0.3775; 0.8681 0.8419 0.1354; 0.9298 0.5751 0.8066; 0.8095 0.5832 0.5847; 0.9299 0.5914 0.3228; 0.8163 0.5858 0.0658; 0.8523 0.3610 0.8671; 0.8876 0.3543 0.6223; 0.8612 0.3607 0.3739; 0.8873 0.3571 0.1210; 0.9204 0.0985 0.7962; 0.8118 0.0865 0.5633; 0.9294 0.0963 0.3243; 0.8016 0.0989 0.0833; 0.6165 0.8794 0.8766; 0.6293 0.9135 0.6270; 0.6168 0.8940 0.3773; 0.6298 0.9007 0.1248; 0.6907 0.6310 0.8168; 0.5765 0.6857 0.5840; 0.6790 0.6519 0.3301; 0.5718 0.6604 0.0697; 0.6155 0.3959 0.8718; 0.6569 0.3856 0.6377; 0.6127 0.3743 0.3559; 0.6311 0.3933 0.1237; 0.6712 0.1490 0.8363; 0.5639 0.1690 0.5684; 0.6735 0.1568 0.3184; 0.5556 0.1674 0.0854; 0.3663 0.8570 0.8771; 0.3824 0.8593 0.6270; 0.3663 0.8669 0.3749; 0.3878 0.8555 0.1232; 0.4350 0.5926 0.8223; 0.3032 0.6039 0.5874; 0.4242 0.6000 0.2983; 0.3152 0.5839 0.0633; 0.3686 0.3573 0.8811; 0.3714 0.3420 0.6345; 0.3683 0.3416 0.3622; 0.3926 0.3518 0.1303; 0.4302 0.0892 0.8200; 0.3170 0.0868 0.5659; 0.4417 0.1056 0.3126; 0.3165 0.0863 0.0680; 0.1281 0.8779 0.8615; 0.1298 0.8938 0.6209; 0.1124 0.8967 0.3729; 0.1450 0.8774 0.1323; 0.1698 0.6424 0.8291; 0.0570 0.6635 0.5655; 0.1791 0.6575 0.3244; 0.0603 0.6605 0.0696; 0.1115 0.3842 0.8761; 0.1317 0.3977 0.6242; 0.1186 0.3943 0.3771; 0.1371 0.4064 0.1238; 0.1783 0.1523 0.8264; 0.0696 0.1601 0.5687; 0.1859 0.1559 0.3247; 0.0795 0.1757 0.0878"}}, "notes_on_the_results": {"doubts": ["The polar phase's softest strain has a modulus of 78 GPa in r²SCAN+rVV10, 66 GPa in r²SCAN, 72 GPa in PBEsol, 82 GPa in LDA and 42 GPa in HSE06, so the constants d that involve it are uncertain.", "In every method the tetragonal cell has distorted with the cell's own period, and only 46 to 50% of the Hf and Zr that could have eight bonds keep them. That can halve its permittivity."]}, "run_times": ["one phase's search with PET-MAD, and its r²SCAN+rVV10 relaxations in our DFT code, 6 runs (96 atoms): 333 to 930 s each on 8 vCPUs (AMD EPYC, Intel Xeon).", "r²SCAN+rVV10 relaxations and responses to fields and strains, for 3 phases, in our DFT code (96 atoms): 5,872 s on 16 vCPUs (Intel Xeon).", "the phases relaxed again in r²SCAN, in our DFT code, with steps from PET-MAD (96 atoms): 404 s on 8 vCPUs (AMD EPYC).", "r²SCAN relaxations and responses to fields and strains, for 3 phases, in our DFT code (96 atoms): 3,310 s on 16 vCPUs (Intel Xeon).", "the phases relaxed again in PBEsol, in our DFT code, with steps from PET-MAD (96 atoms): 254 s on 8 vCPUs (Intel Xeon).", "PBEsol relaxations and responses to fields and strains, for 3 phases, in our DFT code (96 atoms): 1,799 s on 16 vCPUs (AMD EPYC).", "the phases relaxed again in LDA, in our DFT code, with steps from PET-MAD (96 atoms): 341 s on 8 vCPUs (AMD EPYC).", "LDA relaxations and responses to fields and strains, for 3 phases, in our DFT code (96 atoms): 3,708 s on 16 vCPUs (Intel Xeon).", "HSE06 relaxations and responses to fields and strains, for 3 phases, in our DFT code (96 atoms): 591 s on one H100."]}